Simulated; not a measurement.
{"formula": "Cu2GaS3", "space_group": "Imm2", "property": "plasma frequency and Fermi velocity", "method": {"name": "r²SCAN", "program": "The DFT code and BoltzTraP2 26.3.1", "known_error": "In our tests on 28 metals, its plasma frequencies missed the measured ones by 13% in the median and were mostly too high, most of all in the magnets Fe and FeSn, at 1.7 and 2.6 times the measured."}, "notes": ["BoltzTraP2 interpolated the bands from 308 irreducible k-points. The sums over the Fermi surface are at 300 K, without spin–orbit coupling. The plasma frequency is Drude's, unscreened. All electrons are taken to have one mean free path λ, which isn't calculated. Correlations that make electrons heavier are left out."], "structure": {"cell": {"a": 3.672, "b": 11.181, "c": 5.316}, "sites": [["Cu", "4d", 0, 0.3306, 0], ["Ga", "2a", 0, 0, 0.0167], ["S", "2b", 0, 0.5, 0.2514], ["S", "4d", 0, 0.1687, 0.2549]], "relaxed_in": "r²SCAN", "starting_structure": "a calculated one from the Alexandria database"}, "values": {"plasma_frequency_eV": 2.93, "rms_fermi_velocity_1e5_m_per_s": 3.4, "resistivity_times_mean_free_path_1e-16_ohm_m2": 20.8, "lowest_plasma_frequency_eV": 2.52, "highest_plasma_frequency_eV": 3.3, "resistivity_times_mean_free_path_along_best_axis_1e-16_ohm_m2": 17.0, "resistivity_times_mean_free_path_along_worst_axis_1e-16_ohm_m2": 30.4}, "ground_state": {"method": "r²SCAN", "program": "dft", "energy_above_hull_meV_per_atom": 0, "magnetic_order": "none"}, "notes_on_the_results": {"notes": ["The plasma frequency is 3.30 eV along a, 2.92 along c and 2.52 along b, with a root mean square of 2.93. On their own k-mesh, these sums have 0.52 states per eV and atom at the Fermi level.", "The resistivity times λ is 17.0 × 10⁻¹⁶ Ω m² along a, 18.9 along c and 30.4 along b, with a harmonic mean of 20.8."]}, "run_times": {"this_property": ["r²SCAN single point with band energies (6 atoms, 432 k-points, bands at 112 k-points): 18 s on 4 vCPUs (AMD EPYC).", "r²SCAN single point with band energies, 2 runs (6 atoms, 432 k-points): 12 s (bands at 320 k-points) and 13 s (bands at 308 k-points) on 16 vCPUs (AMD EPYC).", "BoltzTraP2, band interpolation and Boltzmann transport, 2 runs (6 atoms, 4 bands): 3 s (112 irreducible k-points) and 4 s (308 irreducible k-points) on 4 vCPUs (AMD EPYC).", "Together these used 8.3 vCPU-minutes."]}}